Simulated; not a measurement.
{"material": "ScNi", "space_group": "Pm-3m (221)", "method": "Plane-wave PAW DFT in our DFT code, on a perfect, fully ordered crystal, which may really be disordered, or stable only at another pressure or temperature. The main method, r²SCAN, relaxed it at 0 K within its space group, and searched its primitive cell for a lower electronic or magnetic state. Its Fermi surface is in r²SCAN, PBEsol, LAK (the meta-GGA of Lebeda, Aschebrock and Kümmel) and HSE06, all from that structure and any moments, with no further search. Spin–orbit coupling is left out unless it's named. The interpolated bands were cut into sheets at a row of energies, for a thermal mean at 295 K, and Chambers's formula was summed over the electrons' semiclassical orbits on them, without magnetic breakdown. Except in any section on phonons, the scattering isn't calculated. Every state is assumed to have either the same mean free path λ or the same relaxation time, whose size then cancels from the weak-field Hall coefficient.", "definitions": "The Hall tensor R is that of E = (R B) × J, and is negative for electrons. Its mean is a third of its trace. The Hall density is 1/|eR|, from that mean, and counts the carriers only for a single round pocket. ρλ is the resistivity times an equal path, and its mean is that of the mean conductivity. The Hall mobility is the size of the mean R over the mean resistivity, so in an anisotropic metal it mixes directions. It's left out where the anisotropy is extreme, or puts it above the mobility for every choice of axes. The ballistic conductance is per area of the named plane. x lies along a, y in the plane of a and b, and z at right angles to both.", "tests": "Our tests, as shares of a Hall tensor's largest component (or of 0.5e-10 m³/C, if that is more), for assumed scattering: in the main method, finer meshes and sheets moved about 4,000 metals' tensors at 0 K by a median 0.3%, about one in 100 by over 10%, and the worst by 56%. Our own sum over the triangles stands in for the orbits where the usual sheets failed, where ρλ differs over tenfold between directions, or where the tensors at 0 and 295 K lie very far apart. In PBEsol, VASP with BoltzTraP2 repeated 131 cells of up to 8 atoms within a median 2.5% for equal paths and 5% for equal times, though a tenth were over about 20% off, and the worst 73%. The finer settings moved the mean transverse magnetoresistance at 100 T nm by a median 0.3% of itself and up to 20%, where it's over 0.001%. HSE06's k-mesh is twice as coarse as the others', and neither it nor the phonons' meshes were tested.", "lab_check": "Our Hall coefficients missed their lab check, which was fixed beforehand for equal paths. In 15 nonmagnetic compounds at room temperature, two of them silicides and none an aluminide, the main method's differed from the measured ones by a median 59%, with one sign wrong, and 5 of 14 elements' signs were wrong too. For equal times the compounds' differed by 57%, with no sign wrong. With the phonons' own scattering they differed by 39%, with no sign wrong, in the 14 that gave a value. Most of the measurements are of films or were read off figures, and three doubtful ones were left out. Other studies of three of our worst misses, which we looked for only afterwards, differ from those used by up to tenfold and lie nearer to ours, so these figures may overstate our errors up to twofold.", "series": ["The Ni–Sc system: Hall coefficients", "Crystals in Pm-3m with 1 Ni and 1 X in the primitive cell: Hall coefficients", "Crystals in Pm-3m with 1 Sc and 1 X in the primitive cell: Hall coefficients"], "doubts": ["Some of these results are doubtful; see the notes after them."], "with_the_phonons'_scattering": {"method": "The linearised Boltzmann equation was solved at 295 K, at each functional's own 0 K lattice and without spin–orbit coupling, with harmonic phonons and their couplings from density-functional perturbation theory. It leaves out thermal expansion, anharmonicity, defects and all other scattering. The mean free path is ρλ over the resistivity, averaged over three axes.", "by_method": {"r²SCAN": {"Hall_coefficient_1e-10_m3_C": -0.199, "resistivity_uohm_cm": 8.27, "mean_free_path_nm": 8.68, "Hall_mobility_cm2_V_s": 2.4, "cell_lengths_A": [3.147, 3.147, 3.147]}, "PBEsol": {"Hall_coefficient_1e-10_m3_C": -0.348, "resistivity_uohm_cm": 8.17, "mean_free_path_nm": 8.71, "Hall_mobility_cm2_V_s": 4.3, "cell_lengths_A": [3.122, 3.122, 3.122]}, "RPBE": {"Hall_coefficient_1e-10_m3_C": -0.307, "resistivity_uohm_cm": 8.41, "mean_free_path_nm": 8.86, "Hall_mobility_cm2_V_s": 3.6, "cell_lengths_A": [3.203, 3.203, 3.203]}}, "the_resistivity's_lab_check": "This method missed its lab check. At room temperature the main method differed from the measured phonon-limited resistivities of 10 compounds by a factor of 1.6 on average (7 too low). Studies of one compound can differ by 70%. It differed from 16 less certain values, most of which include defects' resistance, by a factor of 1.9 on average (15 too low)."}, "Hall_coefficient_at_295_K_for_assumed_scattering_1e-10_m3_C": {"r²SCAN": {"equal_mean_free_paths": -0.415, "equal_relaxation_times": -0.334}, "PBEsol": {"equal_mean_free_paths": -0.5, "equal_relaxation_times": -0.461}, "LAK": {"equal_mean_free_paths": -0.312, "equal_relaxation_times": -0.203}, "HSE06": {"equal_mean_free_paths": -0.401, "equal_relaxation_times": -0.329}}, "its_mean_for_equal_paths": {"sign": "All 4 methods with a value have it negative, though they share that assumption.", "range_across_methods_1e-10_m3_C": 0.188, "as_percent_of_their_mean_size": 46.0}, "from_that_mean": {"r²SCAN": {"sign": "as of electrons", "Hall_density_1e22_per_cm3": 15.0, "Hall_density_per_atom": 2.34, "Hall_mobility_for_each_nm_of_path_cm2_V_s": 0.577}, "PBEsol": {"sign": "as of electrons", "Hall_density_1e22_per_cm3": 12.5, "Hall_density_per_atom": 1.95, "Hall_mobility_for_each_nm_of_path_cm2_V_s": 0.692}, "LAK": {"sign": "as of electrons", "Hall_density_1e22_per_cm3": 20.0, "Hall_density_per_atom": 3.11, "Hall_mobility_for_each_nm_of_path_cm2_V_s": 0.437}, "HSE06": {"sign": "as of electrons", "Hall_density_1e22_per_cm3": 15.5, "Hall_density_per_atom": 2.42, "Hall_mobility_for_each_nm_of_path_cm2_V_s": 0.558}}, "by_band_in_r²SCAN_for_equal_paths": {"about": "The bands near the Fermi level, upwards in energy, but for those with next to no part. Two that a screw axis sticks together on a face of the zone count as one.", "bands": [{"percent_of_the_conductivity": 81.9, "part_of_the_mean_Hall_coefficient_1e-10_m3_C": -0.008}, {"percent_of_the_conductivity": 18.1, "part_of_the_mean_Hall_coefficient_1e-10_m3_C": -0.407}]}, "magnetoresistance": {"about": "The rise of the resistivity in a field, in % and to no finer than 0.001, for equal paths. It depends only on the field times the path. A mean is over fields and currents along x, y and z. These values have no lab check.", "transverse_mean": {"r²SCAN": {"100 T nm": 0.44, "1000 T nm": 13.0}, "PBEsol": {"100 T nm": 0.46, "1000 T nm": 13.0}, "LAK": {"100 T nm": 0.43, "1000 T nm": 13.0}, "HSE06": {"100 T nm": 0.39, "1000 T nm": 13.0}}, "longitudinal_mean": {"r²SCAN": {"100 T nm": 0.32, "1000 T nm": 8.5}, "PBEsol": {"100 T nm": 0.37, "1000 T nm": 8.7}, "LAK": {"100 T nm": 0.28, "1000 T nm": 8.1}, "HSE06": {"100 T nm": 0.28, "1000 T nm": 8.3}}}, "Fermi_surface": {"r²SCAN": {"rho_lambda_1e-16_ohm_m2": 7.18, "mean_speed_1e5_m_s": 6.36, "ballistic_conductance_1e15_S_m2": {"(001)": 0.925, "(110)": 1.05, "(111)": 1.11}}, "PBEsol": {"rho_lambda_1e-16_ohm_m2": 7.22, "mean_speed_1e5_m_s": 6.0, "ballistic_conductance_1e15_S_m2": {"(001)": 0.928, "(110)": 1.04, "(111)": 1.09}}, "LAK": {"rho_lambda_1e-16_ohm_m2": 7.14, "mean_speed_1e5_m_s": 6.37, "ballistic_conductance_1e15_S_m2": {"(001)": 0.92, "(110)": 1.05, "(111)": 1.12}}, "HSE06": {"rho_lambda_1e-16_ohm_m2": 7.19, "mean_speed_1e5_m_s": 7.93, "ballistic_conductance_1e15_S_m2": {"(001)": 0.923, "(110)": 1.05, "(111)": 1.11}}}, "at_0_K": {"Hall_coefficient_1e-10_m3_C": {"r²SCAN": {"equal_mean_free_paths": -0.414, "equal_relaxation_times": -0.332}}, "largest_change_of_a_component_with_finer_meshes_and_sheets_in_r²SCAN": {"equal_mean_free_paths": {"1e-10_m3_C": 0.0, "percent_of_the_largest_component": 0.1}, "equal_relaxation_times": {"1e-10_m3_C": 0.001, "percent_of_the_largest_component": 0.3}}}, "copper_calculated_likewise": {"Hall_coefficient_at_295_K_1e-10_m3_C": {"with_the_phonons'_scattering": {"r²SCAN": -0.399, "PBEsol": -0.389, "RPBE": -0.477}, "equal_mean_free_paths": {"r²SCAN": -0.357, "PBEsol": -0.358, "LAK": -0.35, "HSE06": -0.375}, "equal_relaxation_times": {"r²SCAN": -0.452, "PBEsol": -0.453, "LAK": -0.444, "HSE06": -0.472}}, "transverse_magnetoresistance_at_100_T_nm_percent": {"r²SCAN": 0.027, "PBEsol": 0.027, "LAK": 0.027, "HSE06": 0.028}}, "structure_in_r²SCAN": {"conventional_cell": {"lengths_A": [3.1468, 3.1468, 3.1468], "angles_deg": [90.0, 90.0, 90.0]}, "primitive_vectors_A": [[3.1468, 0.0, 0.0], [0.0, 3.1468, 0.0], [0.0, 0.0, 3.1468]], "fractional_sites": [["Sc", 0.0, 0.0, 0.0], ["Ni", 0.5, 0.5, 0.5]]}, "notes_on_the_results": {"doubts": ["In HSE06 the program warned of a possible lower state, with a gap or unpaired spins, though true metals can get that warning too. None was searched for."]}, "run_times": ["r²SCAN relaxation of the crystal, with a search for lower electronic states, in our DFT code (2 atoms): 12 s on 32 vCPUs (AMD EPYC).", "r²SCAN Fermi sheets at 295 K, with their orbits in a magnetic field, in our DFT code (2 atoms): 56 s on 16 vCPUs (Intel Xeon).", "r²SCAN Fermi sheets at 0 K, with their orbits in a magnetic field, in our DFT code, 2 runs (2 atoms): 5 to 11 s each on 16 vCPUs (AMD EPYC, AMD EPYC 9R45).", "PBEsol Fermi sheets at 295 K, with their orbits in a magnetic field, in our DFT code (2 atoms): 30 s on 16 vCPUs (AMD EPYC 9R45).", "LAK Fermi sheets at 295 K, with their orbits in a magnetic field, in our DFT code (2 atoms): 37 s on 16 vCPUs (Intel Xeon).", "HSE06 Fermi sheets at 295 K, with their orbits in a magnetic field, in our DFT code (2 atoms): 30 s on 16 vCPUs (AMD EPYC).", "r²SCAN phonons and their Hall coefficient, in our DFT code (2 atoms): 290 s on 32 vCPUs (AMD EPYC 9755).", "PBEsol relaxation of the crystal, with a search for lower electronic states, in our DFT code (2 atoms): 10 s on 32 vCPUs (AMD EPYC).", "PBEsol phonons and their Hall coefficient, in our DFT code (2 atoms): 406 s on 32 vCPUs (AMD EPYC 9755).", "RPBE relaxation of the crystal, with a search for lower electronic states, in our DFT code (2 atoms): 28 s on 32 vCPUs (AMD EPYC).", "RPBE phonons and their Hall coefficient, in our DFT code (2 atoms): 280 s on 32 vCPUs (AMD EPYC 9755)."]}